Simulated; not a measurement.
{"material": "amorphous SiO₂/largely crystalline HfO₂ with an oxide layer of 75% Ge and 25% Pm", "family": "dipole layers between amorphous silica and largely crystalline hafnia", "design": {"dopant": "Ge", "codopant": "Pm", "share": 25}, "added_cations_1e14_per_cm2": {"Ge": 5.44, "Pm": 1.81}, "method": "Learned potentials made this structure. NEP89 quenched the two films, and PET-MAD relaxed them, and then, with every mass set to 25 u, melted the middle of the stack at 5000 K, held it at 3200 K for 4.5 ps, cooled it to 1400 K in 9 ps and then to 100 K, and relaxed it. r²SCAN in our DFT code at 500 eV (PAW, Γ point, dipole correction) then relaxed it for up to 12 steps, towards 0.12 eV/Å. Atoms tagged 0 stayed where the potentials put them, and those tagged 2 moved as one body. The undoped stacks' and crystalline oxides' values were calculated beforehand in our DFT code, with the same PAW files. A threshold shift is the vacuum step of a blank, which is the same stack with a layer of HfO₂, less this stack's. The learned potential is poor for open 4f shells, so it melted La in place of Pm, and only the DFT relaxation tells the two apart. There Pm is trivalent, with its 4f electrons held in the core, so their levels are left out of the gap.", "check_against_measurements": "This method missed its check: for six elements, differences between mean shifts were 0.32 V off, where 0.25 was allowed and predicting no change gives 0.44. That supports a large change's direction, and not its size. The other quantities are unchecked. No measured shift was compared for Ge. No measured shift was compared for Pm.", "limits": "There is no silicon channel, gate metal or fixed charge, and the layer was put at the interface by hand. The potentials have no explicit long-range electrostatics. PET-MAD's energies favour large dipoles more than r²SCAN's do, so it probably exaggerates differences between layers. The slab's free faces can set its gap. The melt's height is fixed by an assumed volume for each oxide, which the added thickness mostly repeats.", "note": "This is one small glass. Its step scatters from glass to glass by 0.6 to 1.2 V, depending on the layer, so only the mean of many is a prediction. A state's shares are as our DFT code divides it among the atoms, and another division would give other shares.", "caution": "Some of these results are doubtful; see the notes after them.", "zero_of_the_shifts": "The blank only adds HfO₂ to HfO₂, which should shift nothing, yet its vacuum step lies 0.26 ± 0.05 V from that of the stack with no layer, for an unknown cause. So the zero of these shifts is unsure by about that much, and those from the blank were mostly more negative than the measured ones. This layer's mean shift is negative from the blank and positive from the stack with no layer, so the calculation doesn't show which way it moves a threshold.", "threshold_shift_of_all_cells_V": {"mean": -0.128, "standard_error": 0.075, "cells": 126, "mean_from_the_stack_with_no_layer": 0.147}, "r2SCAN": {"vacuum_step_hafnia_less_silica_eV": 0.32, "slab_gap_eV": 3.964, "highest_filled_state_shares": {"Si": 0.0, "O": 0.95, "Hf": 0.05, "Ge": 0.0, "Pm": 0.0}, "lowest_empty_state_shares": {"Si": 0.04, "O": 0.62, "Hf": 0.12, "Ge": 0.18, "Pm": 0.04}, "threshold_shift_V": -0.716, "largest_force_left_eV_per_angstrom": 0.103, "dopants": {"Ge": {"effective_coordination_number": 4.09, "oxygen_bond_angstrom": 1.772, "share_of_its_oxygens_on_Si": 0.29, "share_of_its_oxygens_on_Hf": 0.71}, "Pm": {"effective_coordination_number": 4.0, "oxygen_bond_angstrom": 2.332, "share_of_its_oxygens_on_Si": 0.44, "share_of_its_oxygens_on_Hf": 0.44}}, "Si_O_Si_bridges": 42, "oxygens_on_one_Si": 12, "O_O_bonds": 0}, "structure_from_the_learned_potentials": {"cell_angstrom": [10.5, 10.5, 30.0], "elements": "Si O O Si Si Si Si O O Si Si O Si O O O O O O Si O O Si O O O O Si O Si O Si O O O O O O Si O O O Si O Si O Si Si O Si O Si Si O O Si O O O O O O O Si O Si O O O O O O O O O O Hf O O O O O O Hf Hf O Hf Hf Hf Hf O Hf O O Hf Hf Hf O O O O O O Hf Hf O O O O O O O Hf O O Hf O O O O O Hf O Hf O O O O O O O Hf O Hf O Hf Hf O O O Hf O Hf Hf O Ge O O O Ge O O O O Ge O Pm O Ge Pm O O Ge O Ge O O", "tags": "11100111110010101000110110011010100010101011100001110010100110110111010111121121121111111211121121112122112111212211122121112212122112112111221111111111111111111111111", "positions_angstrom": [[7.599, 0.776, 13.162], [3.683, 4.57, 10.478], [3.962, 2.892, 15.082], [3.596, 3.694, 6.502], [5.059, 10.08, 8.322], [6.051, 2.8, 11.518], [2.143, 1.358, 11.233], [6.854, 9.996, 13.713], [8.545, 0.741, 11.848], [0.011, 8.316, 12.875], [6.963, 6.134, 8.089], [6.933, 4.547, 8.38], [9.974, 0.366, 11.166], [4.485, 0.013, 5.111], [5.317, 3.949, 12.455], [4.47, 0.942, 7.625], [2.389, 10.284, 10.946], [0.477, 1.61, 7.769], [4.698, 9.013, 7.174], [1.615, 8.083, 6.96], [0.274, 4.764, 11.436], [10.466, 5.991, 9.163], [4.222, 6.594, 6.455], [9.408, 3.737, 9.52], [7.387, 3.297, 10.815], [10.227, 4.294, 7.111], [6.672, 10.283, 8.488], [9.548, 5.765, 11.882], [2.78, 2.084, 9.946], [5.058, 1.201, 6.108], [6.348, 1.766, 12.716], [3.952, 9.093, 5.71], [9.915, 10.461, 9.601], [4.401, 7.62, 5.174], [2.312, 8.982, 5.751], [0.42, 6.954, 6.888], [10.162, 7.23, 11.747], [8.428, 6.353, 7.386], [3.86, 3.22, 9.564], [5.656, 6.439, 7.197], [0.054, 9.736, 12.154], [4.059, 3.789, 8.049], [3.469, 9.129, 10.826], [4.083, 8.709, 12.35], [7.855, 3.487, 9.27], [4.502, 2.638, 5.658], [7.608, 0.792, 7.589], [0.862, 3.185, 7.586], [8.03, 2.126, 8.461], [7.04, 6.883, 10.902], [9.039, 3.766, 15.381], [0.233, 4.549, 9.847], [9.959, 5.845, 7.627], [2.048, 3.235, 6.486], [7.291, 8.048, 11.927], [10.395, 0.1, 8.022], [6.864, 7.164, 9.328], [1.39, 3.783, 9.012], [3.802, 5.15, 5.853], [4.557, 9.551, 9.749], [5.586, 6.265, 11.387], [8.996, 0.065, 7.16], [6.103, 2.848, 17.717], [4.488, 5.151, 11.731], [0.916, 9.347, 7.761], [9.658, 5.14, 14.825], [5.166, 2.453, 10.213], [8.207, 5.744, 10.979], [6.688, 1.162, 6.273], [0.536, 1.602, 11.272], [2.917, 7.122, 7.369], [1.527, 7.921, 13.384], [3.428, 10.367, 20.808], [0.622, 1.895, 14.75], [3.573, 6.949, 15.551], [6.721, 0.28, 24.889], [7.368, 3.318, 19.23], [8.512, 9.782, 15.849], [8.65, 6.056, 23.249], [3.955, 2.638, 20.574], [1.235, 0.345, 17.364], [9.915, 4.016, 22.507], [1.513, 3.981, 17.381], [4.801, 7.009, 17.13], [10.454, 4.238, 18.585], [7.776, 0.003, 18.202], [9.593, 8.156, 16.137], [3.111, 3.692, 18.684], [0.13, 2.346, 21.425], [5.248, 5.857, 23.758], [9.176, 7.555, 21.135], [5.566, 2.376, 21.801], [6.097, 8.486, 16.351], [3.561, 9.448, 23.717], [6.919, 10.119, 20.097], [10.31, 5.929, 22.033], [7.587, 7.635, 22.542], [10.178, 9.032, 17.942], [8.496, 4.546, 17.906], [3.64, 7.579, 21.408], [6.633, 4.858, 24.732], [8.856, 6.232, 15.746], [0.353, 7.557, 23.012], [5.481, 9.899, 23.698], [3.09, 8.737, 19.82], [6.587, 8.267, 20.819], [7.394, 2.723, 22.799], [6.249, 6.114, 22.091], [2.915, 10.3, 15.244], [5.288, 10.348, 18.778], [1.972, 2.52, 22.633], [1.093, 8.317, 20.212], [2.725, 0.591, 22.461], [6.046, 7.927, 23.869], [1.446, 3.575, 20.009], [5.39, 6.232, 20.287], [4.641, 7.644, 19.056], [6.366, 0.312, 22.081], [4.606, 4.143, 22.735], [6.721, 1.694, 20.151], [3.494, 6.588, 24.26], [2.912, 4.094, 21.724], [8.977, 9.943, 20.234], [9.982, 7.504, 19.232], [8.529, 9.314, 23.16], [9.873, 0.848, 22.604], [0.44, 6.292, 17.805], [8.885, 2.444, 24.838], [6.288, 5.693, 15.97], [1.821, 5.682, 22.226], [4.441, 1.334, 23.285], [2.569, 1.624, 14.599], [8.359, 7.404, 17.823], [8.163, 0.972, 23.719], [3.71, 5.136, 20.098], [10.178, 9.36, 21.89], [8.287, 4.099, 23.933], [3.578, 1.978, 17.777], [0.674, 0.776, 20.286], [6.308, 4.214, 20.523], [2.444, 7.715, 23.016], [1.439, 9.646, 22.765], [10.058, 0.414, 18.583], [1.94, 6.036, 16.386], [5.871, 0.771, 16.237], [7.601, 5.919, 17.198], [9.541, 1.938, 17.234], [10.097, 5.562, 20.037], [9.075, 5.297, 13.337], [2.056, 9.526, 16.573], [2.811, 1.727, 12.648], [3.044, 8.621, 17.688], [6.269, 5.893, 18.451], [3.585, 5.341, 17.502], [5.151, 1.296, 17.828], [2.675, 7.692, 10.65], [6.027, 8.038, 13.798], [3.481, 5.839, 12.813], [2.797, 7.38, 12.402], [6.047, 3.264, 15.211], [8.236, 1.603, 14.438], [9.368, 2.797, 19.769], [7.013, 9.964, 16.699], [1.122, 8.112, 15.964], [9.596, 2.096, 15.501], [0.744, 5.32, 14.946], [9.546, 8.193, 14.115]]}, "structure_after_r2SCAN": {"cell_angstrom": [10.5, 10.5, 30.0], "elements": "Si O O Si Si Si Si O O Si Si O Si O O O O O O Si O O Si O O O O Si O Si O Si O O O O O O Si O O O Si O Si O Si Si O Si O Si Si O O Si O O O O O O O Si O Si O O O O O O O O O O Hf O O O O O O Hf Hf O Hf Hf Hf Hf O Hf O O Hf Hf Hf O O O O O O Hf Hf O O O O O O O Hf O O Hf O O O O O Hf O Hf O O O O O O O Hf O Hf O Hf Hf O O O Hf O Hf Hf O Ge O O O Ge O O O O Ge O Pm O Ge Pm O O Ge O Ge O O", "tags": "11100111110010101000110110011010100010101011100001110010100110110111010111121121121111111211121121112122112111212211122121112212122112112111221111111111111111111111111", "positions_angstrom": [[7.631, 0.901, 13.203], [3.539, 4.484, 10.535], [4.045, 3.332, 15.081], [3.596, 3.694, 6.502], [5.059, 10.08, 8.322], [6.059, 2.816, 11.498], [2.206, 1.504, 11.299], [6.973, 10.125, 13.861], [8.647, 0.775, 11.937], [0.061, 8.407, 12.848], [6.963, 6.134, 8.089], [6.933, 4.547, 8.38], [10.037, 0.428, 11.174], [4.485, 0.013, 5.111], [5.368, 3.983, 12.438], [4.47, 0.942, 7.625], [2.641, 10.454, 11.331], [0.477, 1.61, 7.769], [4.698, 9.013, 7.174], [1.615, 8.083, 6.96], [0.258, 4.849, 11.436], [10.478, 6.001, 9.154], [4.222, 6.594, 6.455], [9.413, 3.753, 9.515], [7.412, 3.29, 10.811], [10.227, 4.294, 7.111], [6.672, 10.283, 8.488], [9.538, 5.87, 11.879], [2.795, 2.016, 9.879], [5.058, 1.201, 6.108], [6.321, 1.698, 12.602], [3.952, 9.093, 5.71], [9.931, 10.511, 9.607], [4.401, 7.62, 5.174], [2.312, 8.982, 5.751], [0.42, 6.954, 6.888], [10.103, 7.353, 11.722], [8.428, 6.353, 7.386], [3.83, 3.21, 9.555], [5.656, 6.439, 7.197], [0.218, 9.788, 12.071], [4.059, 3.789, 8.049], [3.562, 9.227, 10.958], [4.2, 8.676, 12.433], [7.861, 3.491, 9.269], [4.502, 2.638, 5.658], [7.608, 0.792, 7.589], [0.862, 3.185, 7.586], [8.03, 2.126, 8.461], [6.957, 6.845, 10.906], [8.987, 4.092, 15.441], [0.234, 4.566, 9.856], [9.959, 5.845, 7.627], [2.048, 3.235, 6.486], [7.082, 7.914, 12.056], [10.395, 0.1, 8.022], [6.934, 7.194, 9.319], [1.39, 3.783, 9.012], [3.802, 5.15, 5.853], [4.533, 9.611, 9.76], [5.481, 6.151, 11.067], [8.996, 0.065, 7.16], [6.238, 3.263, 17.682], [4.454, 5.113, 11.695], [0.916, 9.347, 7.761], [9.686, 5.441, 14.884], [5.172, 2.508, 10.186], [8.179, 5.757, 11.016], [6.688, 1.162, 6.273], [0.592, 1.666, 11.254], [2.917, 7.122, 7.369], [1.533, 7.883, 13.381], [3.521, 10.821, 20.839], [0.624, 2.292, 14.763], [3.722, 7.374, 15.467], [6.803, 0.731, 24.909], [7.503, 3.713, 19.233], [8.694, 10.217, 15.847], [8.733, 6.508, 23.269], [4.06, 3.098, 20.602], [1.372, 0.773, 17.42], [9.997, 4.467, 22.527], [1.606, 4.413, 17.424], [4.835, 7.506, 17.175], [10.562, 4.734, 18.623], [7.818, 0.339, 18.191], [9.706, 8.535, 16.133], [3.204, 4.162, 18.716], [0.226, 2.802, 21.458], [5.33, 6.308, 23.778], [9.257, 8.001, 21.157], [5.645, 2.816, 21.834], [6.226, 8.866, 16.342], [3.643, 9.899, 23.737], [6.989, 10.55, 20.096], [10.394, 6.383, 22.061], [7.669, 8.086, 22.562], [10.282, 9.46, 17.917], [8.584, 5.005, 17.951], [3.694, 8.065, 21.415], [6.715, 5.309, 24.752], [8.932, 6.599, 15.755], [0.435, 8.009, 23.032], [5.563, 10.35, 23.718], [3.171, 9.215, 19.829], [6.683, 8.702, 20.818], [7.477, 3.174, 22.819], [6.318, 6.57, 22.106], [2.97, 10.803, 15.224], [5.33, 10.807, 18.826], [2.055, 2.971, 22.653], [1.167, 8.817, 20.191], [2.807, 1.043, 22.481], [6.128, 8.378, 23.889], [1.556, 4.049, 20.05], [5.51, 6.688, 20.286], [4.715, 8.116, 19.096], [6.448, 0.763, 22.101], [4.689, 4.595, 22.755], [6.817, 2.13, 20.17], [3.576, 7.039, 24.28], [2.996, 4.558, 21.752], [9.066, 10.367, 20.223], [10.052, 7.981, 19.247], [8.611, 9.765, 23.18], [9.955, 1.299, 22.624], [0.534, 6.772, 17.765], [8.967, 2.895, 24.858], [6.39, 6.013, 15.898], [1.903, 6.134, 22.246], [4.523, 1.785, 23.305], [2.604, 2.125, 14.596], [8.461, 7.814, 17.8], [8.245, 1.424, 23.739], [3.834, 5.586, 20.126], [10.264, 9.816, 21.918], [8.369, 4.55, 23.954], [3.706, 2.464, 17.797], [0.755, 1.242, 20.303], [6.477, 4.726, 20.451], [2.526, 8.166, 23.036], [1.521, 10.098, 22.785], [10.165, 0.83, 18.583], [2.02, 6.485, 16.35], [5.974, 1.181, 16.234], [7.662, 6.332, 17.172], [9.528, 2.245, 17.208], [10.26, 6.064, 20.051], [9.137, 5.508, 13.379], [2.156, 9.983, 16.552], [2.796, 2.186, 12.63], [3.162, 9.042, 17.638], [6.302, 6.416, 18.371], [3.603, 5.869, 17.536], [5.253, 1.721, 17.826], [2.68, 7.856, 10.73], [5.998, 8.223, 13.976], [3.523, 5.854, 12.805], [2.86, 7.41, 12.448], [6.161, 3.62, 15.302], [8.194, 1.958, 14.368], [9.491, 3.272, 19.776], [7.144, 10.366, 16.63], [1.233, 8.576, 15.914], [9.566, 2.412, 15.476], [0.774, 5.609, 15.029], [9.624, 8.46, 14.109]]}, "notes_on_the_results": {"known_limit": "Where our DFT code holds a lanthanide's 4f shell in the core, it uses pslibrary's PAW files with an added f projector. That projector was set by agreement with VASP, so a repeat in VASP isn't wholly independent. "}, "run_times": ["melt and quench of 2 cells with the learned potential PET-MAD, 64 runs (167 atoms): 2,065 to 4,726 s each on 4 vCPUs (AMD EPYC, Intel Xeon).", "r²SCAN relaxation in our DFT code, 127 runs (167 atoms): 105 to 1,175 s each on 16 vCPUs (AMD EPYC, Intel Xeon).", "HSE06 single point in our DFT code, 4 runs (167 atoms): 451 to 855 s each on 16 vCPUs (AMD EPYC)."]}